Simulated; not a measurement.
{"formula": "CaMnF6", "space_group": "C2/m", "property": "altermagnetism and spin splitting", "method": {"name": "r²SCAN+U (U = 1.7 eV on Mn)", "program": "dft", "known_error": "Its classing of a given order agreed with a second analysis for all 137 antiferromagnets in our tests, so it is as sure as the calculated order and structure."}, "notes": ["These values belong to the calculated collinear order, which may well not be the real one, and another order would have others.", "The remaining notes are on the crystal's structure and ground state.", "In our tests on five chlorides and bromides, the gap in r²SCAN with a U was up to 1.5 eV too narrow. We have tested no fluoride, whose gap may be several eV too narrow.", "r²SCAN+U can choose the wrong magnetic order, or give one to a crystal that really has none."], "caution": "The crystal's structure or ground state is in some doubt; see the notes after the results.", "values": {"is_altermagnet": false, "largest_spin_moment_within_a_sphere_μB": 2.49}, "structure": {"cell": {"a": 9.417, "b": 5.731, "c": 5.469, "beta": 124.72}, "sites": [["Ca", "2a", 0, 0, 0], ["Mn", "2d", 0, 0.5, 0.5], ["F", "4i", 0.2798, 0, 0.3948], ["F", "8j", 0.0558, 0.2771, 0.7746]], "relaxed_in": "r²SCAN+U (U = 1.7 eV on Mn)", "starting_structure": "a calculated one from the Alexandria database"}, "ground_state": {"method": "r²SCAN+U", "program": "dft", "energy_above_hull_meV_per_atom": 6, "magnetic_order": "antiferromagnetic", "kind_of_order_is_decided_in_this_method": false}, "notes_on_the_results": {"notes": ["In the calculated order, spins are opposed in all of the Mn–Mn pairs at 5.47 Å and in half at 5.51 Å. The real crystal's pattern can be another.", "It isn't an altermagnet, since a translation takes one spin's atoms to the other's, which makes the two spins' bands the same at every k-point. None of the orders that were searched is one.", "The remaining notes are on the crystal's structure and ground state.", "The crystal's relaxation moved far from the starting structure.", "The crystal lies 6 meV per atom above another structure of this formula, one from the Materials Project in space group R-3.", "The magnetic order is undecided, since the lowest states are too close to rank with confidence.", "The gap depends on the order: in r²SCAN+U and on the same k-points, another state, with a net moment of 3.0 μB per formula unit, has a gap that is 0.08 eV narrower."]}}